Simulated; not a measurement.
{"formula": "Ti4In", "space_group": "Immm", "property": "plasma frequency and Fermi velocity", "method": {"name": "r²SCAN", "program": "The DFT code and BoltzTraP2 26.3.1", "known_error": "In our tests on 28 metals, its plasma frequencies missed the measured ones by 13% in the median and were mostly too high, most of all in the magnets Fe and FeSn, at 1.7 and 2.6 times the measured."}, "notes": ["BoltzTraP2 interpolated the bands from 1006 irreducible k-points. The sums over the Fermi surface are at 300 K, without spin–orbit coupling, averaged over magnetic domains. The plasma frequency is Drude's, unscreened. All electrons are taken to have one mean free path λ, which isn't calculated. Correlations that make electrons heavier are left out.", "These are the figures of the magnetic order that is given, and can change much with that order.", "The remaining notes are on the crystal's structure and ground state.", "r²SCAN can give a metal moments that are too large, or that the real one lacks, and can choose the wrong order."], "values": {"plasma_frequency_eV": 2.62, "rms_fermi_velocity_1e5_m_per_s": 2.74, "resistivity_times_mean_free_path_1e-16_ohm_m2": 20.5, "lowest_plasma_frequency_eV": 1.59, "highest_plasma_frequency_eV": 3.4, "resistivity_times_mean_free_path_along_best_axis_1e-16_ohm_m2": 12.2, "resistivity_times_mean_free_path_along_worst_axis_1e-16_ohm_m2": 55.8}, "structure": {"cell": {"a": 2.978, "b": 4.23, "c": 14.511}, "sites": [["Ti", "4i", 0, 0, 0.2083], ["Ti", "4i", 0, 0, 0.3974], ["In", "2a", 0, 0, 0]], "relaxed_in": "r²SCAN", "starting_structure": "a calculated one from the Alexandria database"}, "ground_state": {"method": "r²SCAN", "program": "dft", "energy_above_hull_meV_per_atom": 46, "magnetic_order": "antiferromagnetic"}, "notes_on_the_results": {"notes": ["The plasma frequency is 3.40 eV along a, 2.56 along b and 1.59 along c, with a root mean square of 2.62. On their own k-mesh, these sums have 0.64 states per eV and atom at the Fermi level.", "The resistivity times λ is 12.2 × 10⁻¹⁶ Ω m² along a, 21.5 along b and 55.8 along c, with a harmonic mean of 20.5."]}, "run_times": {"this_property": ["r²SCAN single point with band energies, 6 runs (10 atoms, 480 k-points, spin-polarised): from 24 s (bands at 320 k-points) to 37 s (bands at 503 k-points) on 16 vCPUs (AMD EPYC), summing to 2.9 min.", "BoltzTraP2, band interpolation and Boltzmann transport, 3 runs (10 atoms, 16 bands): from 5 s (138 irreducible k-points) to 9 s (1,006 irreducible k-points) on 4 vCPUs (AMD EPYC), summing to 19 s.", "Together these used 47 vCPU-minutes."]}}